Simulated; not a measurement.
{"film": "amorphous In₂O₃", "defect": "one N in place of an O", "series": "N atoms in place of O in amorphous In₂O₃, from site to site", "method": "Plane-wave PAW DFT in our DFT code, at the one k-point (¼, ¼, ¼) and at the film's own fixed lattice. r²SCAN found the structures, with the middle of a smooth cutoff at 330 eV in the searches and then at 540 eV. HSE06, DD-PBE0 and HISS are single points at those structures, at 510 eV. DD-PBE0 has 1/ε∞ = 0.243 of exact exchange, by the film's calculated ε∞, and HISS is a double range-separated hybrid. An even number of electrons was relaxed without spin, and then tested for a lower magnetic state in r²SCAN, but not in the hybrids. \"HSE06, relaxed\" is no single point, but has each structure converged again in HSE06. At each charge DFT relaxed starting structures about the site. Where a first round of those gave a form of the wanted sort, with an even number of electrons, a learned potential proposed more. The lowest form of that sort was taken, which needn't be the lowest in the cell. Where hops were searched, it then settled, step by step, into any lower minimum that it reaches with its charge kept, either over less than 0.2 eV or, if that minimum is no hop away, by a way no higher than its lowest hop. The film wasn't annealed about it. At −1 it's the ion N³⁻ at the chosen O's site, or within 2.5 Å of it. At 0 that N has one hole, and at +1 it's bonded to a neighbouring O, wherever the two then lie. A lone N with two holes, or one that is bonded to several O, wasn't searched. A single hole counts as trapped if two atoms have at least 0.45 of its spin in r²SCAN, by Hirshfeld's moments. r²SCAN tends to spread a hole, and to distort the film too little about it. It may find none where a hybrid would, and the hybrids' single points may bind one too weakly. That, or a missed form, would make the correlation energy U too low. A formation energy has the Fermi level at the same method's conduction edge, counts N from ½N₂ and O from ½O₂ at rest, and has Kumagai and Oba's correction for a charge's images. A level (q/q′) is the Fermi level at which those charges' lowest forms tie. Unless they say otherwise, levels are counted from the same method's conduction edge in the perfect cell, with its atoms at rest, so a positive one is in the band. The valence edge is that cell's highest filled level, and a level under it means that the holes would rather be in the band. Two charges' forms may lie at different places, and what is calculated from both then includes the energy of that move. The edges are from a 2×2×2 mesh through Γ. Electrons that spread over more than a quarter of the atoms are the band's, and give no value. Atoms' charges and spins, lengths and harmonic wavenumbers are r²SCAN's, the last with all but the defect's own atoms held. A free energy adds the ideal gases, those atoms' modes and an O₂'s spin states, less the chosen O's three modes for each O of the film that those atoms include or replace, and no other change in the film's vibrations or edges. To see whether the glass itself had relaxed, each of r²SCAN's forms was undone and relaxed, which can miss a gain. A form one hop away wasn't, and may include one. It's the end of a hop that was recorded, and others may end lower. In, Ga and Zn count as bonded to O, F or N within 2.65, 2.35 and 2.5 Å, and to Cl within 0.35 more. Two anions are bonded within 2.1 Å, or 2.3 with Cl. A metal's count of O leaves out an added O₂. Its bond to O is broken or made if it passes that length by 0.15 Å on both sides. Coordinates are in Å from the middle of the defect's anions, or from the O that has most of a lone hole, as are a form's distances to the chosen site and to other forms. The film's change leaves out any atom that is added or taken out, with its bonds.", "film's_making": "The film is modelled by 7 cubic, periodic and stoichiometric cells of 180 atoms, with no surface and no hydrogen of their own. A learned potential cooled each from a melt, at 30 K/ps from 1,900 to 700 K, at no pressure. Most compositions were cooled more slowly, but those like this one then tend to crystallise. 5 more of this film's cells were dropped for beginning to crystallise. r²SCAN relaxed the cells to zero pressure, though a cube keeps a shear stress of about 1 GPa, and aged them: it put a vacancy (neutral, and +2) or a proton at each O, or a hydride beside each metal atom, relaxed, undid that and relaxed again, and kept any form that was over 0.04 eV lower with no O–O or metal–metal bond. A wider search can still find lower ones. A sputtered or ALD film isn't made so, and its structure may differ.", "known_errors": "At 30 sites of ten such defects in three compositions, r²SCAN's search was repeated with up to twice the starts and other random shakes. Of their 55 forms, 51 kept their energy within 0.05 eV. The other four differed by 0.3 to 0.5 eV (20 to 35% of r²SCAN's mean gap), two each way, so a search can miss a lower form. In cells four times as large, relaxed again in r²SCAN at the lower cutoff and with no new search, 55 formation energies moved by 0.13 eV, and 39 levels by 0.12 (root mean squares; both about 9% of that gap). Those of charged added O, of two holes and of two trapped electrons moved by up to 0.5. At the same structures, 16 r²SCAN levels differed in VASP by 0.04 eV, and 47 formation energies by 0.08 (root mean squares; 3 and 6% of that gap). From each method's conduction edge, 27 two-electron levels of added O, and of N, F or Cl in an O's place, lay on average 0.60 eV higher in r²SCAN than in the RPA with G₀W₀'s edge, and 0.42 higher in HSE06 (20 and 14% of G₀W₀'s gap). DD-PBE0's and HISS's differed from the RPA's by 2 and 4% of it (root mean squares).", "lab_check": "No energy or level of this defect in an amorphous film was compared with a measurement, so those and their trends with composition are unchecked. In crystals, the enthalpies of making Zn₃N₂, GaN and InN from their metals' oxides and N₂, with O₂ given off, were compared with measured ones, at 298 K and with r²SCAN's harmonic modes. HSE06's were 8% too low (0.39 eV for each N; a root mean square), which misses our bar of 0.2 eV, DD-PBE0's 8%, r²SCAN's 6% and HISS's 3%. HSE06's changes between metals were off by 22% of the measured changes, within our bar of 50%. In crystalline ZnO, the (0/−1) level's depth under the conduction edge was compared with a measured optical threshold. HSE06's was 45% too shallow (0.95 eV), which misses our bar of 0.3 eV, r²SCAN's 72%, DD-PBE0's 30% and HISS's 27%, though a threshold can overstate a level's depth. There HSE06 puts most of the neutral form's hole on N, as is observed. The level's change between oxides is unchecked. HSE06's gap of amorphous InGaZnO₄ is 21% under measured ones, and DD-PBE0's and HISS's are 8 to 9% over.", "cell": {"atoms": "In72 O108", "side_Å": 13.59, "film's_density_g/cm³": 6.77}, "site": "cell 7, site 129 (In4), an O that was chosen at random, apart from its cell's others", "that_O_in_the_perfect_film": {"its_metals_(and_how_many_O_each_has)": "In at 2.09 Å (6 O), In at 2.14 Å (6 O), In at 2.21 Å (5 O), In at 2.27 Å (6 O)", "Bader_charge_e": -1.3, "electron's_potential_energy_over_the_mean_at_O_eV": 0.04, "atoms_within_3.5_Å_of_it_xyz": "O 0.00 0.00 0.00; In -1.48 -0.44 1.40; In -0.89 -0.57 -1.86; In 1.23 -1.83 0.15; In 1.64 1.34 -0.83; O 0.66 0.59 -2.54; O 0.18 -1.89 1.96; O -2.49 -1.32 -0.56; O 2.78 -0.55 -0.51; O 0.27 -2.46 -1.62; O -1.15 1.50 2.35; O 2.27 1.61 1.21; O 0.43 3.14 -0.69; O -2.34 1.15 -2.00; In 0.91 2.10 2.65"}, "cell's_gap_eV": {"r²SCAN": 1.05, "HSE06": 2.04, "DD-PBE0": 2.67, "HISS": 3.0, "HSE06, relaxed": 2.14}, "calculated_static_permittivity_in_the_correction": 15.9, "charges": [{"charge": "+1", "starting_structures": "42", "it_is": "N bonded to an O", "bonds": ["O–N at 1.457 Å"], "its_anions": [{"atom": "O", "its_metals_(and_how_many_O_each_has)": "In at 2.20 Å (4 O), In at 2.32 Å (6 O), In at 2.46 Å (5 O)", "Bader_charge_e": -0.87}, {"atom": "N", "its_metals_(and_how_many_O_each_has)": "In at 2.09 Å (5 O), In at 2.15 Å (5 O), In at 2.18 Å (4 O)", "Bader_charge_e": -0.88}], "from_the_chosen_site_Å": 0.59, "film's_change": {"furthest_move": "O by 2.30 Å", "move_over_0.5_Å": "5 O and 5 In", "bonds_broken": "6 In–O", "bonds_made": "5 In–O"}, "atoms_within_3.5_Å_xyz": "O 0.07 0.72 0.06; N -0.07 -0.72 -0.06; In -0.74 -1.10 -2.06; In -1.54 -1.63 1.11; In 1.99 0.99 -1.23; In 1.03 1.57 1.85; In 1.49 -2.24 -0.06; O 0.79 0.12 -2.72; In -1.11 2.30 -1.41; O -2.17 0.64 -2.18; O 0.86 2.80 -1.19; O 2.75 1.37 0.80; O 0.45 -2.68 1.75; O 2.98 -0.96 -0.82; O -3.08 -0.11 1.05; O 0.46 0.10 3.23; O -2.54 -1.89 -1.09", "its_own_atoms'_wavenumbers_cm⁻¹": [933, 602, 514, 410, 372, 277], "highest_filled_Kohn–Sham_level,_where_it's_over_the_valence_edge_and_lies_at_the_defect,_from_the_conduction_edge_eV": {"r²SCAN": -0.54, "HSE06": -1.4, "DD-PBE0": -2.03, "HISS": -2.23, "HSE06, relaxed": -1.42}, "formation_energy_eV": {"r²SCAN": 5.09, "HSE06": 5.1, "DD-PBE0": 5.38, "HISS": 5.72, "HSE06, relaxed": 5.13}, "of_which_the_images'_correction_in_r²SCAN_eV": 0.08, "to_add_for_a_free_energy_eV": {"against": "1 bar of N₂ and 0.2 bar of O₂"}}, {"charge": "0", "starting_structures": "7, of which 2 shared their charge with a band, or had no bond to hold it", "its_anions": [{"atom": "N", "its_metals_(and_how_many_O_each_has)": "In at 2.11 Å (5 O), In at 2.22 Å (5 O), In at 2.23 Å (4 O), In at 2.27 Å (5 O)", "Bader_charge_e": -1.22, "spin": 0.64}], "atoms_with_at_least_0.1_of_the_hole's_spin": [{"atom": "N", "its_metals_(and_how_many_O_each_has)": "In at 2.11 Å (5 O), In at 2.22 Å (5 O), In at 2.23 Å (4 O), In at 2.27 Å (5 O)", "Bader_charge_e": -1.22, "spin": 0.64, "is_the_defect's_own_atom": true}], "from_the_chosen_site_Å": 0.07, "film's_change": {"furthest_move": "O by 0.09 Å"}, "atoms_within_3.5_Å_xyz": "N 0.00 0.00 0.00; In -1.50 -0.51 1.39; In -0.93 -0.59 -1.92; In 1.24 -1.85 0.13; In 1.64 1.29 -0.90; O 0.64 0.51 -2.60; O 0.20 -1.99 1.97; O 2.20 1.49 1.19; O -2.52 -1.36 -0.64; O 2.82 -0.60 -0.56; O 0.20 -2.47 -1.62; O -1.17 1.45 2.35; O 0.44 3.11 -0.76; O -2.36 1.11 -2.05; In 0.90 2.04 2.65", "formation_energy_eV": {"r²SCAN": 5.1, "HSE06": 5.18, "DD-PBE0": 5.19, "HISS": 5.34, "HSE06, relaxed": 5.17}}, {"charge": "−1", "starting_structures": "24", "it_is": "a nitride ion", "its_anions": [{"atom": "N", "its_metals_(and_how_many_O_each_has)": "In at 2.05 Å (4 O), In at 2.09 Å (5 O), In at 2.14 Å (4 O), In at 2.26 Å (5 O)", "Bader_charge_e": -1.54}], "from_the_chosen_site_Å": 0.08, "film's_change": {"furthest_move": "O by 0.86 Å", "move_over_0.5_Å": "1 O", "bonds_broken": "1 In–O", "bonds_made": "1 In–O"}, "atoms_within_3.5_Å_xyz": "N 0.00 0.00 0.00; In -1.25 -0.30 1.59; In -0.84 -0.45 -1.86; In 1.29 -1.71 0.15; In 1.63 1.37 -0.77; O 0.76 0.62 -2.57; O 0.35 -1.94 2.06; O 2.89 -0.45 -0.47; O 0.58 -2.60 -1.66; O 2.35 1.72 1.27; O -1.09 1.67 2.48; O 0.46 3.19 -0.68; O -2.31 1.27 -1.98; O -2.72 -1.39 -1.33", "its_own_atoms'_wavenumbers_cm⁻¹": [697, 526, 459], "highest_filled_Kohn–Sham_level,_where_it's_over_the_valence_edge_and_lies_at_the_defect,_from_the_conduction_edge_eV": {"r²SCAN": -0.64, "HSE06": -1.45, "DD-PBE0": -2.07, "HISS": -2.22, "HSE06, relaxed": -1.52}, "formation_energy_eV": {"r²SCAN": 4.74, "HSE06": 4.47, "DD-PBE0": 4.21, "HISS": 4.22, "HSE06, relaxed": 4.43}, "of_which_the_images'_correction_in_r²SCAN_eV": 0.08, "to_add_for_a_free_energy_eV": {"against": "1 bar of N₂ and 0.2 bar of O₂"}}], "between_the_charges'_forms_in_r²SCAN_Å": {"+1 and 0": 0.5, "+1 and −1": 0.6, "0 and −1": 0.1}, "levels_from_the_conduction_edge_eV": {"(+1/−1)": {"r²SCAN": -0.18, "HSE06": -0.31, "DD-PBE0": -0.59, "HISS": -0.75, "HSE06, relaxed": -0.35}, "(+1/0)": {"r²SCAN": 0.01, "HSE06": 0.08, "DD-PBE0": -0.19, "HISS": -0.39, "HSE06, relaxed": 0.04}, "(0/−1)": {"r²SCAN": -0.36, "HSE06": -0.71, "DD-PBE0": -0.98, "HISS": -1.11, "HSE06, relaxed": -0.74}}, "those_levels_over_the_valence_edge_eV": {"(+1/−1)": {"r²SCAN": 0.88, "HSE06": 1.73, "DD-PBE0": 2.08, "HISS": 2.25, "HSE06, relaxed": 1.79}, "(+1/0)": {"r²SCAN": 1.06, "HSE06": 2.12, "DD-PBE0": 2.47, "HISS": 2.61, "HSE06, relaxed": 2.19}, "(0/−1)": {"r²SCAN": 0.69, "HSE06": 1.34, "DD-PBE0": 1.69, "HISS": 1.89, "HSE06, relaxed": 1.4}}, "correlation_energy_U,_the_second_electron's_level_less_the_first's_eV": {"r²SCAN": -0.37, "HSE06": -0.78, "DD-PBE0": -0.79, "HISS": -0.72, "HSE06, relaxed": -0.78}, "stablest_of_these_charges_at_the_conduction_edge,_before_any_hop": {"r²SCAN": "−1", "HSE06": "−1", "DD-PBE0": "−1", "HISS": "−1", "HSE06, relaxed": "−1"}, "those_methods_agree_on_it": true, "formation_energy_of_this_site's_bare_vacancy,_before_any_settling_elsewhere,_by_charge_eV": {"+2": {"r²SCAN": 2.61, "HSE06": 2.62, "DD-PBE0": 3.19, "HISS": 3.71, "HSE06, relaxed": 2.69}, "0": {"r²SCAN": 3.47, "HSE06": 3.22, "DD-PBE0": 3.23, "HISS": 3.68, "HSE06, relaxed": 3.22}}, "energy_of_filling_it_from_½N₂,_with_electrons_at_the_conduction_edge_eV": {"from charge 0 to −1": {"r²SCAN": 1.27, "HSE06": 1.25, "DD-PBE0": 0.98, "HISS": 0.54, "HSE06, relaxed": 1.21}, "from charge +2 to −1": {"r²SCAN": 2.13, "HSE06": 1.85, "DD-PBE0": 1.02, "HISS": 0.52, "HSE06, relaxed": 1.74}}, "note_on_the_runs": "A run of rough relaxations has up to four, with the time of all and the steps of the longest.", "run_times": ["rough r²SCAN relaxations of a search, in our DFT code, 35 runs (180 atoms): 84 to 1,622 s each on 4 vCPUs (AMD EPYC, Intel Xeon).", "relaxations with a learned potential, and not DFT, 2 runs (180 atoms): 8 to 10 s each on one shared H100.", "r²SCAN relaxation and single point, in our DFT code, 3 runs (180 atoms): 246 to 1,150 s each on 8 vCPUs (AMD EPYC, Intel Xeon).", "single points in HSE06, DD-PBE0, HISS, with the search for lower states, in our DFT code, 3 runs (180 atoms): 60 to 153 s each on one H100.", "HSE06 relaxation and single point, in our DFT code, 4 runs (180 atoms): 21 to 80 s each on one H100.", "r²SCAN force constants by finite differences, in our DFT code, 3 runs (180 atoms): 282 to 1,743 s each on 8 vCPUs (AMD EPYC, Intel Xeon).", "the molecule N₂ in each method, with its modes, in our DFT code (2 atoms): 178 s on 8 vCPUs (Intel Xeon).", "the molecule O₂ in each method, in our DFT code (2 atoms): 53 s on one H200.", "rough r²SCAN relaxations of a search, in our DFT code (180 atoms): 52 s on 8 vCPUs (AMD EPYC).", "r²SCAN relaxation and single point, in our DFT code (180 atoms): 17 s on one H200.", "single points in HSE06, DD-PBE0, HISS, with the search for lower states, in our DFT code (180 atoms): 46 s on one H200.", "single points in r²SCAN, HSE06, DD-PBE0, HISS, with the search for lower states, in our DFT code (180 atoms): 144 s on one H200.", "single points in HSE06, with the search for lower states, in our DFT code (180 atoms): 45 s on one H200."]}